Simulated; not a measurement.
{"formula": "Y3Zn2Ga9", "space_group": "Immm", "property": "Bader charges", "method": {"name": "r²SCAN, with Bader's analysis of the density", "program": "our DFT code", "known_error": "In our tests on over 100 crystals, our DFT code's and VASP's mean charges of an element differed by 0.01 e in the median, and by about 0.3 e at most, in perchlorates, where our DFT code's match a calculation with all the electrons."}, "notes": ["Sites are numbered by element in the order of the structure's list, and are given only where an element's atoms differ by 0.05 e or more.", "A Bader charge is not an oxidation state: in a salt it's usually smaller, and in an alloy it also counts how the atoms share the space.", "Our own script averages the atoms' charges, and gives any maximum of the density on a bond between two like atoms of a non-metal or metalloid to those atoms.", "Electrons between the atoms, as in an electride, count as an atom's unless the density has a maximum there."], "structure": {"cell": {"a": 4.17, "b": 9.971, "c": 12.382}, "sites": [["Y", "2a", 0, 0, 0], ["Y", "4i", 0, 0, 0.3212], ["Zn", "4h", 0, 0.217, 0.5], ["Ga", "2d", 0.5, 0, 0.5], ["Ga", "8l", 0, 0.2745, 0.14], ["Ga", "8l", 0, 0.3743, 0.3373]], "relaxed_in": "r²SCAN", "starting_structure": "a calculated one from the Alexandria database"}, "values": {"mean_charges_e": {"Y": 1.56, "Zn": -0.22, "Ga": -0.47}, "charges_of_unlike_sites_e": {"Ga1": -0.48, "Ga2": -0.37, "Ga3": -0.57}, "mean_basin_volumes_Å3": {"Y": 16.4, "Zn": 16.4, "Ga": 19.5}}, "ground_state": {"method": "r²SCAN", "program": "our DFT code", "energy_above_hull_meV_per_atom": 26, "magnetic_order": "none"}, "run_times": {"this_property": ["Our DFT code, r²SCAN single point with Bader charges (14 atoms, 375 k-points): 21 s on 16 vCPUs (AMD EPYC)."]}}